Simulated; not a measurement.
{"formula": "La2CuZn4Al3", "space_group": "P-4m2", "property": "plasma frequency and Fermi velocity", "method": {"name": "r²SCAN", "program": "The DFT code and BoltzTraP2 26.3.1", "known_error": "In our tests on 28 metals, its plasma frequencies missed the measured ones by 13% in the median and were mostly too high, most of all in the magnets Fe and FeSn, at 1.7 and 2.6 times the measured."}, "notes": ["BoltzTraP2 interpolated the bands from 252 irreducible k-points. The sums over the Fermi surface are at 300 K, without spin–orbit coupling. The plasma frequency is Drude's, unscreened. All electrons are taken to have one mean free path λ, which isn't calculated. Correlations that make electrons heavier are left out."], "values": {"plasma_frequency_eV": 4.49, "rms_fermi_velocity_1e5_m_per_s": 5.95, "resistivity_times_mean_free_path_1e-16_ohm_m2": 15.6, "lowest_plasma_frequency_eV": 4.24, "highest_plasma_frequency_eV": 4.6, "resistivity_times_mean_free_path_along_best_axis_1e-16_ohm_m2": 14.0, "resistivity_times_mean_free_path_along_worst_axis_1e-16_ohm_m2": 20.0}, "structure": {"cell": {"a": 4.334, "c": 10.421}, "sites": [["La", "2g", 0, 0.5, 0.2482], ["Cu", "1a", 0, 0, 0], ["Zn", "1c", 0.5, 0.5, 0.5], ["Zn", "1d", 0, 0, 0.5], ["Zn", "2g", 0, 0.5, 0.8753], ["Al", "1b", 0.5, 0.5, 0], ["Al", "2g", 0, 0.5, 0.6336]], "relaxed_in": "r²SCAN", "starting_structure": "a calculated one from the Alexandria database"}, "ground_state": {"method": "r²SCAN", "program": "dft", "energy_above_hull_meV_per_atom": 56, "magnetic_order": "none"}, "notes_on_the_results": {"notes": ["The plasma frequency is 4.60 eV in the ab plane and 4.24 along c, with a root mean square of 4.49. On their own k-mesh, these sums have 0.43 states per eV and atom at the Fermi level.", "The resistivity times λ is 14.0 × 10⁻¹⁶ Ω m² in the ab plane and 20.0 along c, with a harmonic mean of 15.6."]}, "run_times": {"this_property": ["r²SCAN single point with band energies (10 atoms, 256 k-points, bands at 50 k-points): 26 s on 4 vCPUs (Intel Xeon).", "r²SCAN single point with band energies, 4 runs (10 atoms, 256 k-points): from 14 s (bands at 115 k-points) to 17 s (bands at 320 k-points) on 16 vCPUs (AMD EPYC), summing to 61 s.", "BoltzTraP2, band interpolation and Boltzmann transport, 3 runs (10 atoms, 5 bands): from 6 s (50 irreducible k-points) to 6 s (252 irreducible k-points) on 4 vCPUs (Intel Xeon), summing to 18 s.", "Together these used 19 vCPU-minutes."]}}